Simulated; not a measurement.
{"formula": "Cs5HBr4", "space_group": "I4/mmm", "property": "spin–orbit splittings at the band edges", "method": {"name": "r²SCAN with spin–orbit coupling", "program": "dft", "known_error": "In our tests on 11 semiconductors with no atom heavier than tellurium, r²SCAN's split-off energies were typically 5% under the measured ones (in Carrier and Wei, arXiv:cond-mat/0403409), while its gaps are usually too narrow, and its spin splittings have had only one test against measurement (Sakano et al., arXiv:1205.3005)."}, "notes": ["The bands, and so the gap, were made self-consistent with spin–orbit coupling, with no atom moved.", "The crystal has an inversion, which with time reversal keeps every level twofold, so no band's spins are split.", "Coordinates of k are in the reciprocal axes of the conventional cell.", "The remaining notes are on the crystal's structure and ground state.", "The gap in r²SCAN+rVV10 is typically 20 to 30% too narrow, by our tests."], "values": {"r²SCAN_gap_without_the_coupling_eV": 3.31, "r²SCAN_gap_with_the_coupling_eV": 3.31, "valence_top_at": "zone-boundary point k = (0.5, 0, 0.5)", "conduction_bottom_at": "zone-boundary point k = (0, 0, 1)", "valence_spin_splitting_meV": 0, "valence_spin_splitting_coefficient_α_eV_Å": 0, "conduction_spin_splitting_meV": 0, "conduction_spin_splitting_coefficient_α_eV_Å": 0}, "structure": {"cell": {"a": 5.053, "c": 35.345}, "sites": [["Cs", "2a", 0, 0, 0], ["Cs", "4e", 0, 0, 0.2003], ["Cs", "4e", 0, 0, 0.4065], ["H", "2b", 0, 0, 0.5], ["Br", "4e", 0, 0, 0.0992], ["Br", "4e", 0, 0, 0.303]], "relaxed_in": "r²SCAN+rVV10", "starting_structure": "a calculated one from the Alexandria database"}, "ground_state": {"method": "r²SCAN+rVV10", "program": "dft", "energy_above_hull_meV_per_atom": 57, "magnetic_order": "none"}, "notes_on_the_results": {"notes": ["Without the coupling, neither edge is a threefold level that lies clear of the other bands, so no split-off energy is given."]}, "run_times": {"this_property": ["r²SCAN single point, 2 runs (10 atoms): 4 s (25 k-points) and 15 s (128 k-points) on 4 vCPUs.", "r²SCAN single point with band energies, 2 runs (10 atoms, 25 k-points): 6 s (bands at 16 k-points) and 16 s (bands at 29 k-points) on 4 vCPUs.", "r²SCAN+SOC single point with band energies (10 atoms, 25 k-points, with a search for the band edges over many further k-points): 16 s on 16 vCPUs (Intel Xeon).", "Together these used 7.0 vCPU-minutes."]}}